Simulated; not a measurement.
{"step": "CH3CH2CH2* → CH3CH2CH* + H*", "face": "C54-TiSi₂(131)", "about": "Part of a network of reactions for the thermal atomic layer deposition of TiSi2 on itself. The slab was cut from the crystal at rev-vdW-DF2's lattice (a = 4.805, b = 8.267, c = 8.541 Å), and is 7.5 Å thick, with its lowest 50% of atoms held and Si and Ti outermost. In rev-vdW-DF2 its surface energy is 10% above that of the lowest face that was tried, (111), at chemical potentials midway between those of the film's equilibria with its two neighbouring solids. In rev-vdW-DF2's tests of this slab with Cl, CO and an adatom, a finer k-mesh than the energies' moved an energy of adsorption by up to 0.01 eV (0.8%), a wider cell (where the site was the same) by 0.008 eV (0.5%), and more held layers by 0.01 eV (0.7%), where the percentages are of those energies' mean size. By rev-vdW-DF2's static energies this ending would take up more Si even at the film's Si-poor limit, so a lone fragment here binds to a face that would probably be partly covered. The film is taken to be this form of the crystal, though it may grow in another, or be amorphous.", "method": "Plane-wave PAW DFT in our DFT code. rev-vdW-DF2 made the structures and vibrations, from starts that learned potentials proposed, and r²SCAN+rVV10, optB88-vdW and RPBE are single points on those structures. optB88-vdW is close kin to rev-vdW-DF2, so their agreement shows little, and RPBE has no dispersion, so it binds large fragments too weakly. A star marks what is adsorbed. Each fragment is alone in its cell on a clean face, where a film that grows is crowded and rough. Energies are electronic, with no zero-point energy unless they say so. The slab is Ti24Si48, with its lowest 36 atoms held, in a cell of 1.11 nm² by 25 Å, with a dipole correction. Its k-mesh is 2×2 shifted for structures and 3×3 shifted for energies, which are extrapolated from a Gaussian smearing of 0.2 eV. Each energy had a search for lower electronic states. rev-vdW-DF2's also tested for a magnet, and the other methods have spin only where it found one. Wavenumbers are with the slab held still, so by the reduced mass the stretch of a bond to one of its atoms is too low, by up to about half where that atom is much the lighter. Reactants and products are each at their lowest found, and apart, from runs that aren't among those timed here. Atoms count as bonded within 1.22 times the sum of their covalent radii plus 0.1 Å, and hollows of different stacking aren't told apart.", "search": "The learned potential PET-MAD began 18 scans and 40 guesses with the bonds half made, and refined the lowest, which it also tried at 24 other places. Another learned potential climbed from 32 copies of the lowest tops. DFT tried 4 of the lowest paths, and a lower one may exist. Moves between sites and conformers are taken to be faster than the step. One calculator jumped between all these structures, which is the likely cause of any warning on its trajectory's energy.", "known_errors": ["Against 15 barriers of small molecules on Ru, Rh, Ir and NiAl, derived from measurements (three are those of functionals that match molecular beams, one of them RPBE), the mean absolute error was 0.41 eV (46% of the mean size) in rev-vdW-DF2, 0.50 (55%) in r²SCAN+rVV10, 0.35 (39%) in optB88-vdW and 0.16 (18%) in RPBE. On average rev-vdW-DF2 put the 7 from the gas 0.56 eV (77%) too low, the 5 splittings on the surface 0.29 eV (31%) too low and the 3 recombinations 0.28 eV (22%) too high. In rev-vdW-DF2, 29 differences between them of over 0.2 eV (0.87 on average) were 58% off, and 86% had the right sign. So rev-vdW-DF2 missed our pass mark (0.2 eV and 25%, with differences under 50% off and 85% right in sign). RPBE met it. Trends between faces are barely tested. No measured case had a halogen, a precursor or a large ligand, or was on Mo or a silicide.", "A random 162 steps were searched again on PET-MAD alone, about three times as hard and from another seed. In rev-vdW-DF2 its top was over 0.1 eV lower (about 14% of a typical barrier) in 24, and that much higher in 11. Only 10 of the lower ones were converged saddles that lead to the products, and those were at most 0.5 eV lower.", "As a test of the program alone, VASP made r²SCAN+rVV10 single points on the same structures for 1099 steps of smaller fragments without spin. Its barriers differed from our DFT code's by a mean 0.004 eV (0.6% of their mean size), and by at most 0.03."], "outcome": "The top is a saddle that was converged on DFT's forces, with a negative curvature along its mode. DFT relaxations from its two sides gave the structures before and after it. Those could stop at 0.05 eV/Å, so either may be a shelf and no true minimum.", "top_above_the_reactants_eV": {"rev-vdW-DF2": 0.75, "r²SCAN+rVV10": 0.83, "optB88-vdW": 0.78, "RPBE": 0.85, "range": "0.10 eV, 12% of their mean size (0.08 eV without RPBE)"}, "reaction_energy_eV": {"rev-vdW-DF2": -0.08, "r²SCAN+rVV10": -0.03, "optB88-vdW": -0.03, "RPBE": 0.12, "range": "0.20 eV, of values near zero (0.05 eV without RPBE)", "signs": "differ, but only by RPBE's"}, "rates": {"about": "By transition-state theory, at kT/h over the highest in free energy of the top and the two sides, with no tunnelling, diffusion or count of equivalent paths. Where two fragments meet, a constant is per site, and is to be multiplied by both coverages. The adsorbate's atoms vibrate harmonically on a rigid slab, with imaginary modes and those under 50 cm⁻¹ raised to that, which understates the entropy of what is loosely bound.", "°C": [200, 300, 400], "forward": {"rev-vdW-DF2_zero_point_change_to_the_top_eV": -0.16, "rev-vdW-DF2_prefactor_over_the_top_at_300_°C_per_s": "7.5e+12", "log10_rate_constant_per_s": {"rev-vdW-DF2": [6.6, 7.7, 8.5], "r²SCAN+rVV10": [5.7, 7.0, 7.9], "optB88-vdW": [6.2, 7.4, 8.3], "RPBE": [5.5, 6.8, 7.8], "range": [1.1, 0.9, 0.7], "range_without_RPBE": [0.9, 0.7, 0.6]}}, "backward": {"rev-vdW-DF2_zero_point_change_to_the_top_eV": 0.01, "rev-vdW-DF2_prefactor_over_the_top_at_300_°C_per_s": "7.1e+12", "log10_rate_constant_per_s": {"rev-vdW-DF2": [3.9, 5.5, 6.6], "r²SCAN+rVV10": [3.6, 5.2, 6.4], "optB88-vdW": [4.1, 5.7, 6.7], "RPBE": [5.0, 6.4, 7.4], "range": [1.4, 1.2, 1.0], "range_without_RPBE": [0.5, 0.5, 0.3]}}}, "in_rev-vdW-DF2": {"apart": {"CH3CH2CH2*": "C to 1 Si; C to 1 Ti; H to 1 Ti", "CH3CH2CH*": "C to 1 Si and 2 Ti; H to 1 Ti (×2); C to 1 Ti", "H*": "H to 2 Ti"}, "along_the_path": {"before": {"eV_against_the_top_on_the_structures_mesh": -0.59, "parting_C1–H3_Å": 1.14, "bonded": "C to 1 Si and 1 Ti; H to 1 Ti (×2); C to 1 Ti"}, "top": {"eV_against_the_top_on_the_structures_mesh": 0.0, "parting_C1–H3_Å": 1.94, "bonded": "C to 1 Si and 1 Ti; H to 1 Si and 1 Ti; C to 1 Ti; H to 1 Ti"}, "after": {"eV_against_the_top_on_the_structures_mesh": -0.57, "parting_C1–H3_Å": 2.74, "bonded": "C to 1 Si and 1 Ti; H to 2 Ti; C to 1 Ti; H to 1 Ti"}}, "at_the_top": {"bonds_to_the_slab_Å": {"C1–Si(s)": [1.87], "C1–Ti(s)": [2.26], "H3–Si(s)": [1.64], "H3–Ti(s)": [1.82], "C4–Ti(s)": [2.53], "H5–Ti(s)": [2.0]}, "own_bonds_Å": {"C1–C4": 1.5, "C4–H5": 1.17, "C4–C7": 1.53}, "bader_charge_e": -1.45, "bader_charges_e": {"C1": -0.93, "C4": -0.01, "C7": 0.04}, "work_function_eV": {"clean": 4.38, "with_it": 4.06}, "d_band_centre_of_the_bonded_atoms_when_clean_eV": 0.95, "largest_move_of_a_slab_atom_Å": 0.21, "wavenumbers_cm-1": "309i 64 96 196 249 268 280 372 635 743 777 911 1018 1049 1069 1163 1209 1265 1293 1318 1360 1441 1443 1525 2251 2906 2948 3015 3016 3019", "structure_Å": "C1 0.00 0.00 1.53; H2 -0.52 -0.78 2.09; H3 0.54 -1.66 0.69; C4 1.14 0.64 2.25; H5 2.13 0.64 1.63; H6 1.02 1.73 2.36; C7 1.49 -0.02 3.58; H8 0.67 0.12 4.30; H9 1.65 -1.11 3.45; H10 2.41 0.41 4.01; Si(s) -0.94 0.81 0.14; Ti(s) 1.60 -0.36 -0.02; Si(s) 0.10 -2.45 -0.68"}}, "run_times": ["a search for a fragment's poses with the learned potential PET-MAD (82 atoms): 552 s on 16 vCPUs (AMD EPYC).", "a search for a step's saddles with the learned potential PET-MAD (82 atoms): 542 s on 16 vCPUs (AMD EPYC).", "rev-vdW-DF2 search for a saddle and its ends in our DFT code, with the learned potential PET-MAD choosing the steps, 2 runs (82 atoms): 384 to 646 s each on 16 vCPUs (AMD EPYC).", "rev-vdW-DF2 relaxation of a slab in our DFT code (72 atoms): 31 s on 16 vCPUs (AMD EPYC).", "rev-vdW-DF2 single point on a slab in our DFT code, with a search for lower electronic states, 3 runs (72 to 82 atoms): 14 to 351 s each on 16 vCPUs (AMD EPYC).", "r²SCAN+rVV10 single point on a slab in our DFT code, with a search for lower electronic states, 2 runs (72 to 82 atoms): 104 to 359 s each on 16 vCPUs (AMD EPYC, Intel Xeon).", "optB88-vdW single point on a slab in our DFT code, with a search for lower electronic states, 2 runs (72 to 82 atoms): 31 to 116 s each on 16 vCPUs (AMD EPYC, Intel Xeon).", "RPBE single point on a slab in our DFT code, with a search for lower electronic states, 2 runs (72 to 82 atoms): 40 to 47 s each on 16 vCPUs (Intel Xeon).", "searches for saddles and their ends with a learned potential, and not DFT (82 atoms): 29 s on one shared H100.", "rev-vdW-DF2 force constants of an adsorbate by finite differences in our DFT code, 2 runs (82 atoms): 322 to 1,087 s each on 16 vCPUs (AMD EPYC, Intel Xeon)."]}